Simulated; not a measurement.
{"formula": "W2MoTe4Se2", "space_group": "P3m1", "property": "Bader charges", "method": {"name": "r²SCAN+rVV10, with Bader's analysis of the density", "program": "our DFT code", "known_error": "In our tests on over 100 crystals, our DFT code's and VASP's mean charges of an element differed by 0.01 e in the median, and by about 0.3 e at most, in perchlorates, where our DFT code's match a calculation with all the electrons."}, "notes": ["Sites are numbered by element in the order of the structure's list, and are given only where an element's atoms differ by 0.05 e or more.", "A Bader charge is not an oxidation state: in a salt it's usually smaller, and in an alloy it also counts how the atoms share the space.", "Our own script averages the atoms' charges, and gives any maximum of the density on a bond between two like atoms of a non-metal or metalloid to those atoms.", "The values leave out spin–orbit coupling.", "The remaining notes are on the crystal's structure and ground state.", "The ground state's two gaps alone don't show whether spin–orbit coupling has inverted the bands.", "With spin–orbit coupling a gap in r²SCAN+rVV10 is usually too narrow, unless the bands are inverted, so it needn't be nearer the real one than the gap without."], "caution": "The crystal's structure or ground state is in some doubt; see the notes after the results.", "structure": {"cell": {"a": 3.451, "c": 21.482}, "sites": [["W", "1a", 0, 0, 0], ["W", "1a", 0, 0, 0.3481], ["Mo", "1b", "1/3", "2/3", 0.6654], ["Te", "1a", 0, 0, 0.5803], ["Te", "1a", 0, 0, 0.7505], ["Te", "1b", "1/3", "2/3", 0.0854], ["Te", "1b", "1/3", "2/3", 0.9146], ["Se", "1b", "1/3", "2/3", 0.2729], ["Se", "1b", "1/3", "2/3", 0.4233]], "relaxed_in": "r²SCAN+rVV10", "starting_structure": "a calculated one from the Alexandria database"}, "values": {"mean_charges_e": {"W": 0.96, "Mo": 0.65, "Te": -0.33, "Se": -0.62}, "charges_of_unlike_sites_e": {"W1": 0.7, "W2": 1.22}, "mean_basin_volumes_Å3": {"W": 15.7, "Mo": 15.7, "Te": 30.0, "Se": 27.2}}, "ground_state": {"method": "r²SCAN+rVV10", "program": "our DFT code", "energy_above_hull_meV_per_atom": 52, "magnetic_order": "none"}, "notes_on_the_results": {"notes": ["The remaining notes are on the crystal's structure and ground state.", "In r²SCAN+rVV10, a gap as narrow as this crystal's is often half the real one, or less."]}, "run_times": {"this_property": ["Our DFT code, r²SCAN+rVV10 single point with Bader charges (9 atoms, 225 k-points): 73 s on 4 vCPUs (AMD EPYC)."]}}